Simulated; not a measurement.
{"material": "amorphous Hf₅₁La₄₀Y₉ oxide", "family": "amorphous high-κ oxides", "design": {"base": "Hf", "second": "La", "second_percent": 40, "third": "Y", "third_percent": 9, "fourth": null, "fourth_percent": 0, "nitrogen": 0}, "nominal_atomic_percent": {"Hf": 18.51, "La": 14.52, "O": 63.7, "Y": 3.27}, "method": "The learned potential PET-MAD-S 1.6 cooled 6 melts of about 101 atoms (starting temperature 4100 to 4500 K) at 90 to 300 K/ps, with its pressure corrected to DFT's, to 45% of their starting temperature, and then to 300 K in a few ps. r²SCAN+rVV10 then relaxed each glass's atoms and volume at 0 K. Springs kept the hot anions from pairing. So fast a quench leaves more disorder than a real glass has, and the composition may really crystallise or unmix. VASP then calculated the cells in r²SCAN+rVV10 at one k-point, without spin. A cell counts as relaxed if no force is over 0.15 eV/Å. A learned potential proposes how the ions follow a strain or a field, and directions in which it slides are pinned. That can leave one cell's modulus a fifth too high. The moduli are Voigt's averages, an upper bound. Neighbours are counted within 1.32 times the cation's usual distance to its three nearest anions, and their means are over the cations. The mean bond length averages each kind of bond's median. The formation energy is from the elements' crystals and molecules, whose runs had their own cutoff and k-meshes, with no correction. The electrons' responses are plain r²SCAN's. The spectrum is of independent electrons on a finer mesh, with the empty bands raised by HSE06's shift. Tauc's line is fitted where α is 30,000 to 200,000 per cm, and no gap is given where it ends well below the cells' lowest transitions. The index is at 633 nm, from ε∞ in a finite field, with that spectrum's dispersion.", "check_against_measurements": {"summary": "Against measurements on dense films and bulk glasses of oxides and oxynitrides, this method's mean error, and its root-mean-square error in a change, were: density 1% low and 5% (45 cases); Young's modulus 18% low and 21% (29 cases); index 1% high and 3% (34 cases); dielectric constant κ 3% low and 37% (76 cases); Tauc gap 13% low and 23% (31 cases, and 1 with no value). Over amorphous materials of all sorts, they were 1% high and 2% for 50 bond lengths, and 1% high and 13% for 53 coordination numbers. No formation energy or thermal conductivity was compared.", "properties": {"density": {"bar": "met", "least_change_taken_as_resolved": "12%"}, "Young's modulus": {"bar": "missed, with an error in a change of 21% (23% among films), against a bar of 11% and 64% for predicting no change", "least_change_taken_as_resolved": "26%"}, "refractive index": {"bar": "missed, with an error in a change of 4.1% among films, against a bar of 3.5% and 19% for predicting no change", "least_change_taken_as_resolved": "7%"}, "dielectric constant κ": {"bar": "missed, with an error in a change of 37% (45% among films), against a bar of 15% and 90% for predicting no change", "least_change_taken_as_resolved": "57%"}, "Tauc gap": {"bar": "missed, with an error in a change of 23%, against a bar of 9% and 39% for predicting no change", "least_change_taken_as_resolved": "26%"}, "mean bond length": {"bar": "missed, with an error in a change of 2.7% among films, against a bar of 2% and 22% for predicting no change", "least_change_taken_as_resolved": "4%"}, "mean coordination number": {"bar": "missed, with an error in a change of 13% (15% among films), against a bar of 10% and 69% for predicting no change", "least_change_taken_as_resolved": "17%"}}}, "known_limit": "In the comparison with measurements, five of nine films with much La or Zr had a calculated κ of 1.6 to 1.8 times the measured one, though two of LaLuO₃ had a third too little. So a rise in κ that comes from adding either may not be real.", "density_g_per_cm3": {"mean": 7.645, "standard_error": 0.072, "cells": 6}, "youngs_modulus_gpa": {"mean": 104.542, "standard_error": 5.251, "cells": 6}, "refractive_index": {"mean": 2.055, "standard_error": 0.012, "cells": 4}, "static_dielectric_constant": {"mean": 20.925, "standard_error": 0.893, "cells": 4}, "tauc_gap_ev": {"mean": 5.423, "standard_error": 0.035, "cells": 4}, "mean_coordination": {"mean": 6.464, "standard_error": 0.055, "cells": 6}, "mean_bond_length_angstrom": {"mean": 2.282, "standard_error": 0.004, "cells": 6}, "formation_energy_ev_per_atom": {"mean": -3.768, "standard_error": 0.006, "cells": 6}, "reuss_lower_bound_on_youngs_modulus_gpa": 91.227, "neighbours": {"Hf": {"O": {"number": 6.027, "median_distance_angstrom": 2.09}}, "La": {"O": {"number": 7.057, "median_distance_angstrom": 2.487}}, "O": {"Hf": {"number": 1.749, "median_distance_angstrom": 2.09}, "La": {"number": 1.609, "median_distance_angstrom": 2.487}, "Y": {"number": 0.326, "median_distance_angstrom": 2.296}}, "Y": {"O": {"number": 6.3, "median_distance_angstrom": 2.296}}}, "spectrum": {"note": "Near and below the gap it includes the defect states that so fast a quench leaves.", "photon_energy_ev": [4.4, 4.9, 5.4, 5.9, 6.4, 6.9, 7.4, 7.9, 8.4], "epsilon_2": [0.0, 0.0, 0.025, 0.361, 1.349, 3.02, 4.316, 4.695, 4.872]}, "notes_on_the_results": {"remarks": ["2 of the 6 melts showed Bragg peaks at first, and ended amorphous only when cooled again, faster.", "HSE06's highest filled and lowest empty levels at Γ, which may be a defect's, lie 5.26, 5.23, 5.08, 5.37 eV apart in the cells. It puts the six levels on each side of the gap 1.12 eV further apart, on average, than r²SCAN does.", "Tauc's line is fitted to the cells' mean r²SCAN spectrum of independent electrons, raised by that much, where α is 30,000 to 200,000 cm⁻¹. α first reaches 10,000 cm⁻¹ at 5.60 eV and 100,000 cm⁻¹ at 6.20 eV.", "The cells' own indices are 2.087, 2.031, 2.048, 2.054, and those cells' mean density is 7.642 g/cm³."]}, "run_times": ["melt and quench on the learned potential PET-MAD-S 1.6 (with VASP's single points, to correct its pressure), 6 runs (99 to 102 atoms): 8,210 to 12,075 s each on 4 vCPUs (AMD EPYC).", "r²SCAN+rVV10 relaxation in VASP, 6 runs (99 to 102 atoms): 423 to 8,536 s each on 16 vCPUs (AMD EPYC, Intel Xeon).", "r²SCAN response to a field in VASP, 4 runs (99 to 102 atoms): 2,946 to 6,048 s each on 16 vCPUs (AMD EPYC, Intel Xeon).", "r²SCAN+rVV10 force constants in VASP, 4 runs (99 to 102 atoms): 989 to 5,699 s each on 16 vCPUs (AMD EPYC, Intel Xeon).", "r²SCAN+rVV10 elastic constants in VASP, 6 runs (99 to 102 atoms): 2,252 to 5,189 s each on 16 vCPUs (AMD EPYC, Intel Xeon).", "HSE06 levels in VASP, 4 runs (99 to 102 atoms): 387 to 619 s each on 16 vCPUs (AMD EPYC, Intel Xeon).", "r²SCAN optical spectrum in VASP, 4 runs (99 to 102 atoms): 773 to 1,973 s each on 16 vCPUs (AMD EPYC, Intel Xeon)."]}